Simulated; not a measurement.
{"formula": "Ti3SiN", "space_group": "Cmcm", "property": "dilute substitutional solute", "of": {"solute": "Ni"}, "method": {"name": "r²SCAN supercell, relaxed in a fixed cell and corrected for its strain", "program": "dft", "known_error": "In pure non-magnetic metals, plain r²SCAN missed 22 measured heats of solution by 0.13 eV on average and up to 0.5, 32 changes of volume by 0.6 Å³ and up to 3.8, with transition metals' the worst, and 18 bindings with a vacancy by 0.07 eV and up to 0.2, and all three heats at saturation were 0.3 to 0.7 eV too high; no compound was checked."}, "notes": ["One atom of Ni took the place of one of Si or Ti or N in a supercell of 60 atoms that repeats every 9.4 Å, and the atoms were relaxed in the fixed cell. Each of four unlike sites was calculated.", "An element's sites are numbered in the order in which the structure lists them."], "caution": "Some of these results are doubtful; see the notes after them.", "structure": {"cell": {"a": 3.123, "b": 10.369, "c": 8.037}, "sites": [["Ti", "4c", 0, 0.0503, 0.25], ["Ti", "8f", 0, 0.37, 0.0483], ["Si", "4c", 0, 0.7458, 0.25], ["N", "4a", 0, 0, 0]], "relaxed_in": "r²SCAN", "starting_structure": "a calculated one, made by putting other elements into a structure from the Materials Project or the Crystallography Open Database and relaxing it with the learned potential PET-OMat"}, "values": {"replaces": "Si", "heat_of_solution_from_its_element_eV": -0.46, "chemical_potential_of_the_replaced_atom_for_that_heat_from_its_element_eV": -2.0, "heat_of_solution_at_saturation_eV": 0.41, "change_of_volume_Å3_per_solute_atom": -0.6}, "ground_state": {"method": "r²SCAN", "program": "dft", "energy_above_hull_meV_per_atom": 0, "magnetic_order": "none"}, "notes_on_the_results": {"notes": ["Its heat of solution on Si is −0.46 eV, counted from ferromagnetic fcc Ni (space group Fm-3m), so dissolving it gives off heat. That is for the growth of the host that favours the solute most, with a chemical potential, counted from the element at 0 K, of −2.00 eV for Si, in equilibrium with solid Ti₂N from the Materials Project and solid Ti₅Si₃ from the Materials Project. The heat would be 1.40 eV on Ti1, 1.60 eV on Ti2 and 1.99 eV on N, in the growth that favours each. So those differences needn't be site preferences. The Ni prefers the site of Si to that of N by 2.45 eV where the host is grown poorest in Si or N, and the site of Si to that of Ti1 by 0.72 eV where it is poorest in Ti. At saturation the heat on Si is 0.41 eV, with chemical potentials, counted from the elements at 0 K, of −0.58 eV for Ni and −1.71 eV for Si, in equilibrium with solid Ti₂N from the Materials Project and solid Ti₄Ni₂N (structure by analogy). That heat depends on how stable solid Ti₄Ni₂N really is, for which only a predicted structure was used. The higher the heat at saturation, the less dissolves.", "With the Ni on Si, relaxing moves the nearest atoms: 8 Ti by 0.01 Å inwards on average. The Ni ends 0.02 Å off the site, and as nearest neighbours has 8 Ti at 2.55 to 2.72 Å. By the cell's stress and the host's bulk modulus, each atom of Ni would shrink the crystal by 0.6 Å³, or 5% of a mean atom's volume. The Ni has next to no moment.", "On Ti1 the Ni would change the volume by −3.9 Å³, and has 2 N at 2.00 Å. On Ti2 it would change the volume by −3.5 Å³, and has 2 N at 2.25 Å and 3 Si at 2.41 to 2.61 Å. On N it would change the volume by +12.7 Å³, ends 0.93 Å off the site, and has 3 Ti at 2.12 to 2.16 Å and 1 Si at 2.37 Å.", "No site between the atoms was calculated. Each cell was relaxed again after the Ni had been pushed 0.3 Å off its place, so that no symmetry could hold it. That lowered the cell's energy by 0.32 eV for the lone Ni on N, and the results above are for that form. A lower form may still have been missed. Zero-point motion and the entropy of vibrations are left out."]}, "run_times": {"this_property": ["Choice of a supercell: 4 s on 16 vCPUs (AMD EPYC).", "r²SCAN single point, 13 runs: from 11 s (10 atoms, 1,080 k-points) to 6.4 min (60 atoms, 180 k-points) on 16 vCPUs (Intel Xeon), summing to 28 min.", "r²SCAN relaxation in a fixed cell, 23 runs (60 atoms, 3×3×3 k-mesh): from 31 s (4 steps) to 10 min (spin-polarised, 10 steps) on 16 vCPUs, summing to 57 min.", "Together these used 23 vCPU-hours.", "Its runs, timed or not, include those on the perfect crystal, but not any shared ones behind its elements' energies and its competing phases."]}}